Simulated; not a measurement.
{"material": "amorphous Si₇₇Y₁₈B₅ oxynitride with 43% N", "nominal_atomic_percent": {"B": 1.96, "N": 26.15, "O": 34.66, "Si": 30.18, "Y": 7.05}, "how_its_cells_were_made": "The learned potential PET-MAD-S 1.6 cooled 6 melts of about 100 atoms (starting temperature 3700 to 4300 K) at 100 to 120 K/ps, with its pressure corrected to DFT's, to 45% of their starting temperature, and then to 300 K in a few ps. VASP, in r²SCAN+rVV10 without spin, then relaxed each glass's atoms and volume at 0 K. Springs kept the hot anions from pairing. So fast a quench leaves more disorder than a real glass has, and the composition may really crystallise or unmix.", "cell": "Number 1 of 6. One cell's values scatter about the glass's.", "atoms_in_the_cell": {"B": 2, "N": 27, "O": 35, "Si": 31, "Y": 7}, "structure": {"method": "A learned potential's quench, last relaxed in r²SCAN+rVV10 by our DFT code.", "cubic_cell_side_angstrom": 10.668, "positions_angstrom": {"B": [[3.22, 3.68, 5.35], [2.65, 2.36, 3.46]], "N": [[3.59, 3.94, 10.2], [6.3, 6.1, 4.99], [1.49, 6.46, 7.05], [0.68, 6.92, 4.19], [1.66, 1.42, 2.86], [9.45, 5.98, 8.25], [2.39, 2.73, 4.77], [4.02, 5.96, 8.31], [9.59, 2.41, 7.12], [4.93, 0.13, 2.49], [3.06, 4.01, 6.72], [8.65, 10.41, 6.47], [8.42, 7.73, 10.52], [4.94, 8.16, 3.67], [3.88, 2.75, 2.66], [10.39, 4.67, 5.95], [5.84, 10.38, 7.01], [8.8, 5.64, 4.13], [1.03, 3.24, 0.71], [0.62, 0.33, 0.46], [6.59, 3.94, 3.34], [1.3, 4.55, 8.64], [6.75, 6.39, 2.09], [6.49, 9.54, 9.64], [0.38, 9.56, 2.89], [10.27, 0.23, 8.63], [2.73, 9.86, 4.23]], "O": [[0.31, 0.39, 5.08], [5.98, 4.05, 0.78], [4.61, 8.04, 1.21], [9.39, 2.26, 10.21], [4.28, 4.34, 4.72], [9.51, 8.67, 4.87], [3.0, 0.59, 7.02], [7.75, 4.24, 6.64], [9.02, 3.48, 1.96], [7.14, 9.49, 1.76], [4.36, 5.59, 2.55], [7.61, 1.2, 8.48], [5.39, 6.24, 10.39], [0.43, 4.45, 3.12], [6.91, 8.39, 5.78], [7.8, 5.32, 10.21], [1.88, 2.03, 9.03], [2.43, 9.13, 1.28], [6.02, 3.52, 8.92], [0.27, 8.21, 0.43], [7.43, 1.45, 2.49], [5.39, 1.8, 0.42], [10.19, 5.63, 0.86], [8.78, 10.43, 0.21], [0.69, 9.2, 6.74], [7.07, 6.92, 8.15], [5.16, 2.23, 6.28], [4.89, 1.08, 8.74], [2.83, 6.6, 0.07], [3.0, 1.2, 0.66], [4.38, 7.77, 6.24], [9.34, 7.66, 2.38], [3.38, 8.87, 9.51], [8.72, 2.74, 4.51], [6.83, 10.46, 4.33]], "Si": [[4.31, 1.47, 1.58], [5.57, 7.58, 5.16], [1.89, 3.45, 9.83], [4.84, 4.09, 3.19], [7.64, 9.3, 0.18], [6.3, 0.2, 8.67], [9.86, 0.73, 10.2], [0.82, 9.49, 1.26], [1.5, 1.62, 1.18], [7.08, 10.03, 5.87], [8.25, 6.62, 9.23], [6.57, 5.53, 0.62], [6.67, 0.04, 2.73], [9.72, 7.21, 0.88], [7.22, 5.55, 3.62], [4.58, 0.99, 7.09], [7.94, 2.89, 3.06], [3.9, 5.63, 9.94], [3.27, 8.15, 0.29], [1.31, 0.05, 3.8], [10.35, 8.12, 3.55], [9.04, 3.49, 5.93], [10.5, 4.18, 1.63], [10.5, 5.43, 4.3], [9.07, 0.89, 7.67], [2.6, 5.33, 7.63], [10.16, 9.83, 5.86], [5.17, 3.2, 10.26], [4.07, 9.61, 3.33], [5.16, 7.02, 2.36], [0.23, 5.47, 7.58]], "Y": [[1.84, 10.49, 8.78], [8.33, 6.55, 6.17], [5.44, 4.31, 6.77], [1.35, 2.46, 6.77], [8.27, 3.48, 8.91], [2.16, 7.94, 5.63], [5.19, 8.03, 8.33]]}}, "density": {"method": "The volume that VASP's r²SCAN+rVV10 gave after the learned potential's quench.", "known_error": "It was 4% from the measured density (root mean square) in 45 oxide glasses and dense films.", "g_per_cm3": 3.35}, "thermal_conductivity": {"method": "Calculated by the harmonic theory of Allen and Feldman, in r²SCAN+rVV10 without spin, by our plane-wave PAW DFT code. That relaxed the cell's atoms again at its volume, to 0.003 eV/Å, and found its force constants by perturbation theory, at 500 eV and Γ. They were interpolated to 4×4×4 wavevectors, with the long-ranged forces of the Born charges. A mode's diffusivity sums its couplings to the others by the heat flux, and we gave that sum's delta function a Gaussian's standard deviation of 1.6 meV, which is four spacings of the lower half of the modes. The modes have Bose–Einstein statistics, and the structure is frozen at every temperature. Anharmonicity, the long free paths of sound waves, any electrons' heat and a film's interfaces are left out.", "known_error": "It usually reads low, and it failed its check on films. For about 55 bulk oxide glasses at room temperature, it gave a median 0.8 of the measured value, and 0.65 to 1.1 for eight in ten. About a quarter of those were measured as diffusivities, which we multiplied by our own heat capacities. For 19 oxide and nitride films the median was 0.8 too, but that range was 0.5 to 1.6, and it predicted the changes between one laboratory's films no better than assuming none. In–Zn and In–Ga–Zn oxides read 0.45 to 0.75, and no oxide of Hf or Zr could be checked. Other temperatures are nearly unchecked, and the cold values can be much lower still, as Si₃N₄'s was at 100 K.", "at_300_k_w_per_m_k": 0.973, "along_x_y_and_z_at_300_k_w_per_m_k": [0.945, 0.977, 0.998], "by_temperature_w_per_m_k": {"100 K": 0.4, "150 K": 0.608, "200 K": 0.765, "250 K": 0.883, "300 K": 0.973, "400 K": 1.1, "500 K": 1.17, "600 K": 1.22}}, "dielectric_response": {"method": "Perturbation theory in r²SCAN+rVV10 by our DFT code, on a shifted 2×2×2 mesh, with the ions' part from the harmonic modes at Γ. One soft mode can dominate that part in a cell.", "known_error": "These weren't themselves checked against measurements. In 356 oxide cells both constants were a median 2% above those of a method in VASP, whose static constant erred by about 25% against measured oxides. That one was 1.6 to 1.8 times too high for five of nine films with much La or Zr, and only 0.4 to 0.6 of the four highest measured constants, those of Nb₂O₅, SrTa₂O₆, LaLuO₃ and a bismuth borate.", "electronic_dielectric_constant": 3.42, "static_dielectric_constant": 8.53, "mean_born_charges_e": {"B": 2.06, "N": -2.34, "O": -1.96, "Si": 3.29, "Y": 3.65}}, "run_times": ["r²SCAN+rVV10 relaxation, perturbation theory with a field and Allen–Feldman sums in our DFT code (102 atoms): 440 s on 16 vCPUs (AMD EPYC)."]}